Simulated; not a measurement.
{"series": "On bare β-Ga₂O₃(010), one Ga atom takes one tfac after another", "what_changes": "their number", "about": "These values are gathered from the members' own records, and the series may have further members that aren't given here. A pair of members is compared in the methods that have both. The methods disagree on it if two put it in opposite orders, each by more than any stated margin, and it's otherwise too close to tell if one is within that margin. Signs are counted likewise. A percentage is null where the mean size is within the margin. Agreement between methods doesn't show that they're right.", "quantities": [{"quantity": "the energy to take up the last ligand from its acid, in eV", "methods_and_checks": ["A model of a step in thermal atomic layer etching. Materials and reagents are varied systematically, so this pair needn't be a known or workable etch. Each value is the energy of its equation's right side less the left, so a large positive one is a very unfavourable step. What isn't in square brackets is a gas. Each gas is the one written molecule, though some would condense or form dimers, as those of Al and Ga do strongly. Plane-wave PAW DFT, with no zero-point terms. Learned potentials proposed the structures, r²SCAN+rVV10 converged them, and any other method is a single point on those. RPBE has no dispersion term, so can put a state that dispersion binds, as it does a large adsorbed molecule, far too high. This sort missed our check against whether acetylacetone etches oxide powders continuously, a little or not at all, which tests only an order. Over 9 cases, the energy of an atom's whole removal from one flat face in r²SCAN+rVV10 put 7 of 20 like pairs (35%) in the measured order, where the mark was 75% and chance gives 50%. So these energies alone don't tell which oxides an acid etches. No other acid was tested. Split afterwards, 4 of 6 pairs of one valence were right, but only 3 of the other 14. The likely reason is that these energies lack the entropy of the gas that is used up, and so favour a metal that takes more ligands. With two or more ligands on the atom, one search alone can miss a far lower form. "], "members": [{"member": "1", "note": "[surface] + Htfac → [Ga with 1 tfac, 1 H]. With 1 tfac, 1 of the surface's own O has changed site. That state's energy includes this, on which the methods can differ much. tfac is trifluoroacetylacetonate. By a learned potential, the surface with 1 tfac on its Ga atom and 1 H on its O atoms is metastable by about 0.3 eV. The whole face can rebuild to a lower form.", "r²SCAN+rVV10": -3.62, "HSE06-D3(BJ)": -3.57, "rev-vdW-DF2": -3.06, "RPBE": -1.94, "ωB97M-V": -3.76}, {"member": "2", "note": "[Ga with 1 tfac, 1 H] + Htfac → [Ga with 2 tfac, 2 H]. With 1 tfac, 1 of the surface's own O has changed site. That state's energy includes this, on which the methods can differ much. With 2 tfac, 1 of the surface's own O has changed site. That state's energy includes this, on which the methods can differ much. With 2 tfac, the Ga atom has moved 3.8 Å from its site, and is already partly removed. tfac is trifluoroacetylacetonate. By a learned potential, the surface with 1 tfac on its Ga atom and 1 H on its O atoms is metastable by about 0.3 eV. The whole face can rebuild to a lower form. Its own record lists a doubt.", "r²SCAN+rVV10": -2.51, "HSE06-D3(BJ)": -2.34, "rev-vdW-DF2": -2.15, "RPBE": -1.23, "ωB97M-V": -2.36}, {"member": "3", "note": "[Ga with 2 tfac, 2 H] + Htfac → [Ga with 3 tfac, 3 H]. With 2 tfac, 1 of the surface's own O has changed site. That state's energy includes this, on which the methods can differ much. With 2 tfac, the Ga atom has moved 3.8 Å from its site, and is already partly removed. With 3 tfac, 1 of the surface's own O has changed site. That state's energy includes this, on which the methods can differ much. With 3 tfac, the Ga atom has moved 3.8 Å from its site, and is already partly removed. tfac is trifluoroacetylacetonate. The whole face can rebuild to a lower form. Its own record lists a doubt.", "r²SCAN+rVV10": -2.32, "HSE06-D3(BJ)": -2.05, "rev-vdW-DF2": -1.73, "RPBE": 0.3, "ωB97M-V": -2.47}], "agreement": {"margin": 0.03, "all methods but RPBE": {"on_each_member's_sign": {"agree": 3, "disagree": 0}, "on_each_pair's_order": {"agree": 2, "disagree": 1}}, "all methods": {"on_each_member's_sign": {"agree": 2, "disagree": 1}, "on_each_pair's_order": {"agree": 2, "disagree": 1}}, "HSE06-D3(BJ) against r²SCAN+rVV10": {"on_each_member's_sign": {"agree": 3, "disagree": 0}, "on_each_pair's_order": {"agree": 3, "disagree": 0}, "mean_difference": 0.163, "mean_absolute_difference_as_percent_of_the_mean_size": 5.8, "mean_absolute_difference_in_changes_between_members_as_percent_of_their_mean_size": 16.9}, "rev-vdW-DF2 against r²SCAN+rVV10": {"on_each_member's_sign": {"agree": 3, "disagree": 0}, "on_each_pair's_order": {"agree": 3, "disagree": 0}, "mean_difference": 0.503, "mean_absolute_difference_as_percent_of_the_mean_size": 17.9, "mean_absolute_difference_in_changes_between_members_as_percent_of_their_mean_size": 17.7}, "ωB97M-V against r²SCAN+rVV10": {"on_each_member's_sign": {"agree": 3, "disagree": 0}, "on_each_pair's_order": {"agree": 2, "disagree": 1}, "mean_difference": -0.0467, "mean_absolute_difference_as_percent_of_the_mean_size": 5.2, "mean_absolute_difference_in_changes_between_members_as_percent_of_their_mean_size": 23.1}, "RPBE against r²SCAN+rVV10": {"on_each_member's_sign": {"agree": 2, "disagree": 1}, "on_each_pair's_order": {"agree": 3, "disagree": 0}, "mean_difference": 1.86, "mean_absolute_difference_as_percent_of_the_mean_size": 66.0, "mean_absolute_difference_in_changes_between_members_as_percent_of_their_mean_size": 103.1}}}]}